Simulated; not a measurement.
{"formula": "AgBi5Se8", "space_group": "F-43m", "property": "electric field gradients and quadrupole couplings", "method": {"name": "r²SCAN+rVV10", "program": "dft", "known_error": "In our tests on 74 crystals, 83 quadrupole couplings of various elements lay typically 10% from the measured ones, and within 25% four times in five, though small ones can be far off."}, "notes": ["The gradients are for atoms at rest. Vzz is the tensor's principal value of largest size. A coupling is the size of eQVzz/h, for the isotope's tabulated quadrupole moment Q (Stone, IAEA, INDC(NDS)-0833, 2021, and for Bi arXiv:2503.19488). A site's number counts its element's sites in the structure's order. The gradients are calculated with harder PAW data than usual, which can change the gradients at elements other than Bi by about a tenth.", "Spin–orbit coupling is left out, which can move the gradients at and beside Bi. In our tests it moved some heavy elements' by next to nothing, and Bi's in Bi₂Se₃ by over half.", "The remaining notes are on the crystal's structure and ground state.", "r²SCAN+rVV10 puts Cu's and Ag's filled d levels too high, so such a compound's gap is typically 0.6 to 1.1 eV too narrow, and can close.", "With spin–orbit coupling a gap in r²SCAN+rVV10 is usually too narrow, so it needn't be nearer the real one than the gap without."], "caution": "Some of these results are doubtful; see the notes after them.", "structure": {"cell": {"a": 12.026}, "sites": [["Ag", "4a", 0, 0, 0], ["Bi", "4c", 0.25, 0.25, 0.25], ["Bi", "16e", 0.6299, 0.6299, 0.6299], ["Se", "16e", 0.3832, 0.3832, 0.3832], ["Se", "16e", 0.8711, 0.8711, 0.8711]], "relaxed_in": "r²SCAN+rVV10", "starting_structure": "a calculated one from the Alexandria database"}, "values": {"sites": {"Ag": {"Vzz_1e21_V_per_m2": 0.0}, "Bi1": {"Vzz_1e21_V_per_m2": 0.0}, "Bi2": {"Vzz_1e21_V_per_m2": -5.37, "asymmetry": 0.0, "Vzz_axis": "along ⟨111⟩", "isotope": "209Bi", "quadrupole_coupling_size_MHz": 54.8, "highest_NQR_line_MHz": 9.13}, "Se1": {"Vzz_1e21_V_per_m2": 13.6, "asymmetry": 0.0}, "Se2": {"Vzz_1e21_V_per_m2": 5.98, "asymmetry": 0.0}}}, "ground_state": {"method": "r²SCAN+rVV10", "program": "dft", "energy_above_hull_meV_per_atom": 69, "magnetic_order": "none"}, "notes_on_the_results": {"notes": ["By Löwdin's projections, Bi2's p orbital along the axis of Vzz holds 0.78 electrons, and the two across it 0.75 each on average. These counts move charge from anions to cations, so they compare only between sites with like neighbours, and to about 0.03 electron. In our tests an imbalance of under 0.2 electron followed the gradient poorly."]}, "run_times": {"this_property": ["r²SCAN+rVV10 single point with electric field gradients (14 atoms, 5×5×5 k-mesh, 800 eV cutoff): 2.0 min on 4 vCPUs (AMD EPYC).", "r²SCAN+rVV10 single point (14 atoms, 5×5×5 k-mesh): 38 s on 4 vCPUs (AMD EPYC).", "Together these used 10 vCPU-minutes."]}}